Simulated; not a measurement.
{"material": "amorphous C₅₃Si₃₈H₉ at 2.538 g/cm³", "nominal_atomic_percent": {"C": 53.0, "H": 9.0, "Si": 38.0}, "how_its_cells_were_made": "Learned potentials (NEPs) cooled 6 melts of about 109 atoms (starting temperature 3800 to 4000 K) at 8.8 to 530 K/ps, at the stated density. Of several coolings of each, the amorphous one of lowest energy was annealed by the learned potential PET-MAD. The amorphous ones were 6 from the NEP fitted to PBEsol. VASP, in r²SCAN+rVV10 without spin, then relaxed each glass's atoms at 0 K. Springs hindered gas molecules from forming while it was hot. The density is an input. So fast a quench leaves far more dangling bonds than a real film has, and the composition may really crystallise or unmix.", "cell": "Number 4 of 6. One cell's values scatter about the glass's.", "atoms_in_the_cell": {"C": 58, "H": 10, "Si": 42}, "structure": {"method": "A learned potential's quench, last relaxed in r²SCAN+rVV10 by our DFT code.", "cubic_cell_side_angstrom": 10.726, "positions_angstrom": {"C": [[10.53, 2.31, 0.66], [6.49, 2.09, 5.52], [5.41, 4.04, 6.9], [6.34, 4.36, 7.85], [1.63, 10.55, 6.02], [3.53, 2.06, 5.22], [5.12, 2.33, 2.69], [7.55, 2.22, 4.39], [5.98, 7.26, 3.81], [7.01, 4.44, 5.02], [7.91, 3.22, 9.88], [10.13, 5.0, 9.99], [0.93, 7.19, 7.36], [8.95, 6.87, 5.82], [0.98, 9.51, 5.2], [0.91, 4.6, 6.2], [8.73, 6.15, 3.21], [3.49, 8.19, 5.93], [0.08, 10.7, 10.3], [9.78, 1.05, 0.05], [6.56, 8.03, 2.46], [9.92, 1.83, 6.61], [2.14, 1.64, 8.18], [3.81, 10.57, 1.46], [1.54, 2.98, 8.77], [4.9, 6.63, 9.16], [7.5, 6.2, 0.19], [3.56, 7.77, 2.93], [0.93, 6.86, 4.13], [4.35, 0.6, 0.16], [1.85, 6.32, 8.43], [1.2, 0.9, 3.15], [9.35, 9.04, 3.28], [5.06, 10.2, 4.28], [2.48, 3.16, 1.21], [8.14, 3.58, 1.79], [1.48, 0.52, 10.7], [1.97, 6.45, 0.94], [4.75, 5.46, 1.18], [7.29, 1.55, 6.8], [10.65, 10.36, 8.72], [7.97, 3.65, 4.49], [7.1, 0.06, 9.43], [1.1, 9.13, 1.96], [5.83, 3.61, 5.5], [2.66, 9.21, 8.69], [4.02, 3.88, 7.6], [4.57, 0.38, 7.18], [9.06, 8.7, 1.69], [2.86, 7.49, 0.3], [0.16, 3.77, 3.59], [3.26, 4.85, 3.59], [10.5, 7.75, 9.99], [9.43, 5.25, 8.48], [5.2, 4.18, 0.29], [8.61, 2.14, 7.46], [6.84, 0.35, 1.91], [5.75, 8.5, 1.02]], "H": [[8.73, 7.72, 6.49], [7.64, 0.57, 6.38], [5.53, 6.95, 8.32], [0.46, 3.03, 8.53], [7.66, 9.88, 9.15], [3.9, 7.39, 6.57], [9.58, 10.22, 8.51], [9.65, 1.02, 5.91], [9.12, 0.63, 0.82], [8.37, 1.5, 4.52]], "Si": [[7.45, 6.25, 4.65], [9.37, 3.6, 0.25], [3.2, 7.45, 9.21], [6.1, 10.43, 0.31], [7.67, 9.55, 2.59], [4.35, 3.34, 4.15], [2.94, 4.93, 1.62], [6.15, 0.61, 7.95], [0.26, 2.98, 5.46], [9.09, 4.36, 3.21], [8.11, 3.9, 8.18], [4.59, 6.18, 3.01], [1.44, 2.45, 10.56], [9.01, 6.49, 9.81], [1.62, 7.82, 5.63], [5.08, 0.39, 2.75], [2.87, 0.21, 9.56], [3.55, 2.11, 7.11], [5.0, 4.7, 9.1], [0.8, 2.52, 2.32], [10.51, 9.03, 0.61], [3.18, 9.74, 6.96], [5.7, 6.85, 0.12], [2.0, 10.71, 1.69], [0.29, 9.94, 3.52], [1.87, 1.36, 4.86], [2.14, 4.54, 7.7], [7.04, 2.15, 2.54], [8.42, 1.52, 9.43], [1.77, 7.53, 2.58], [3.93, 8.65, 1.38], [4.32, 2.54, 0.99], [0.67, 0.77, 7.4], [0.82, 6.2, 10.15], [10.3, 5.93, 6.92], [9.79, 7.34, 4.17], [0.71, 8.65, 8.58], [4.54, 8.48, 4.38], [4.99, 0.84, 5.37], [1.43, 5.07, 4.36], [8.05, 7.09, 1.78], [7.07, 4.28, 0.43]]}}, "density": {"method": "It's an input.", "g_per_cm3": 2.54}, "pressure": {"method": "The static pressure at that density, in r²SCAN+rVV10 by our DFT code.", "known_error": "It was within 1.5 GPa of VASP's in 19 films. It depends on the quench, and isn't a prediction of a deposited film's stress.", "gpa": -6.0}, "thermal_conductivity": {"method": "Calculated by the harmonic theory of Allen and Feldman, in r²SCAN+rVV10 without spin, by our plane-wave PAW DFT code. That relaxed the cell's atoms again at its volume, to 0.003 eV/Å, and found its force constants by perturbation theory, at 500 eV and the k-point (¼, ¼, ¼). They were interpolated to 4×4×4 wavevectors. The long-ranged forces of the Born charges are left out in this cell, where the filled and empty levels at that k-point, which may be a defect's, lie within 0.5 eV, and the levels there are smeared by 0.05 eV. A mode's diffusivity sums its couplings to the others by the heat flux, and we gave that sum's delta function a Gaussian's standard deviation of 1.8 meV, which is four spacings of the lower half of the modes. The modes have Bose–Einstein statistics, and the structure is frozen at every temperature. Anharmonicity, the long free paths of sound waves, any electrons' heat and a film's interfaces are left out.", "known_error": "It failed its check, and can read far too low. For 17 films of silicon nitride, silicon and carbon at room temperature, it gave a median 0.7 of the measured value, and 0.4 to 1.0 for eight in ten. It told them apart no better than one constant does. Hydrogenated silicon came out at a third of the measured value, and a bulk diamond-like carbon at under a tenth. Three carbon films read 0.8 to 1.5 at room temperature, and 0.4 to 0.9 at 100 K.", "cautions": ["Some of these results are doubtful; see the notes after them."], "at_300_k_w_per_m_k": 1.23, "along_x_y_and_z_at_300_k_w_per_m_k": [1.22, 1.25, 1.23], "by_temperature_w_per_m_k": {"100 K": 0.501, "150 K": 0.788, "200 K": 0.994, "250 K": 1.13, "300 K": 1.23, "400 K": 1.35, "500 K": 1.42, "600 K": 1.46}, "notes_on_the_results": {"cautions": ["In this cell, halving or doubling the Gaussian changes the value at 300 K by 14%.", "In this cell, halving or doubling the Gaussian changes the value at 100 K by 29%."]}}, "run_times": ["r²SCAN+rVV10 relaxation, perturbation theory and Allen–Feldman sums in our DFT code (110 atoms): 515 s on 16 vCPUs (AMD EPYC)."]}